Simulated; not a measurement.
{"formula": "CaAgSn2S4", "space_group": "P2/m", "property": "Mössbauer parameters", "of": {"nucleus": "119Sn"}, "method": {"name": "r²SCAN", "program": "dft", "known_error": "In our tests its isomer shifts missed 27 measured ones by 0.12 mm/s on average, and its splittings were typically a quarter off, and too large for tin(II)."}, "notes": ["The parameters are for atoms at rest. Velocities are for the γ ray of 23.87 keV. The splitting has the sign of eQVzz, for the excited level's tabulated quadrupole moment Q of −132 mb (Stone, IAEA, INDC(NDS)-0833, 2021). A site's number counts its element's sites in the structure's order.", "The isomer shift is against CaSnO₃ or SnO₂, from the density at the nucleus by a straight line that is fitted to the measured shifts of 27 sites. How well it ranks similar crystals hasn't been tested.", "Spin–orbit coupling is left out, which can move the gradients at and beside Sn. In our tests it moved some heavy elements' by next to nothing, and Bi's in Bi₂Se₃ by over half."], "values": {"sites": {"Sn1": {"isomer_shift_mm_per_s": 4.07, "quadrupole_splitting_mm_per_s": -0.03, "Vzz_1e21_V_per_m2": 0.39, "asymmetry": 0.66, "Vzz_axis": "at 51° to its shortest bond (to S)"}, "Sn2": {"isomer_shift_mm_per_s": 2.96, "quadrupole_splitting_mm_per_s": -0.1, "Vzz_1e21_V_per_m2": 1.08, "asymmetry": 0.69, "Vzz_axis": "at 73° to its shortest bond (to S)"}}, "mean_isomer_shift_mm_per_s": 3.51}, "structure": {"cell": {"a": 6.877, "b": 3.959, "c": 6.981, "beta": 109.27}, "sites": [["Ag", "1a", 0, 0, 0], ["Ca", "1e", 0.5, 0.5, 0], ["Sn", "1f", 0, 0.5, 0.5], ["Sn", "1g", 0.5, 0, 0.5], ["S", "2m", 0.2595, 0, 0.7519], ["S", "2n", 0.2548, 0.5, 0.2508]], "relaxed_in": "r²SCAN", "starting_structure": "a calculated one from the Alexandria database"}, "ground_state": {"method": "r²SCAN", "program": "dft", "energy_above_hull_meV_per_atom": 96, "magnetic_order": "none"}, "notes_on_the_results": {"notes": ["By Löwdin's projections, Sn1's valence shell holds 1.90 s and 1.57 p electrons, of which the p orbital along the axis of Vzz holds 0.53 electrons, and the two across it 0.52 each on average; Sn2's valence shell holds 1.66 s and 1.75 p electrons, of which the p orbital along the axis of Vzz holds 0.58 electrons, and the two across it 0.58 each on average. These counts move charge from anions to cations, so they compare only between sites with like neighbours, and to about 0.03 electron. In our tests an imbalance of under 0.2 electron followed the gradient poorly. In a few test crystals an s electron was worth about +3.6 mm/s of shift, and a p electron −0.4."]}, "run_times": {"this_property": ["r²SCAN single point with electric field gradients, 2 runs (8 atoms): 13 s (1,008 k-points) and 25 s (2,200 k-points) on 16 vCPUs (AMD EPYC).", "r²SCAN single point (8 atoms, 480 k-points): 11 s on 16 vCPUs (AMD EPYC).", "Together these used 13 vCPU-minutes."]}}